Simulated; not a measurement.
{"formula": "ScWMoO6", "space_group": "P-31c", "property": "magnetocrystalline anisotropy and orbital moments", "method": {"name": "r²SCAN with spin–orbit coupling, in the projected form, by second variation, without the spins' canting", "program": "dft", "known_error": "On insulators with first-row d³ or high-spin d⁵ ions in our tests, it missed the measured anisotropy by up to 0.35 meV per magnetic atom. On eight of those in the DFT code, second variation missed by up to 0.13 meV, which was half of that crystal's measured value, and gave the wrong sign for one with a tiny anisotropy. r²SCAN has no unique form for spins that can tilt. On 60 random magnets with small cells, in the DFT code but with older PAW data and coarser k-meshes, the spin–orbit part in its multicollinear form, which we trust less, differed from the projected form's by a median of 21%, and had the other sign for 6."}, "notes": ["These values belong to the calculated collinear order, which may well not be the real one, and another order would have others.", "In the calculated order, spins are opposed in all of the Mo–Mo pairs at 4.45 Å and in none at 5.22 Å. The real crystal's pattern can be another.", "Spin–orbit coupling is added to the collinear state by second variation. In r²SCAN the spin moments within atomic spheres are Mo ±1.67 μB. This calculation leaves out the U, so its moments and gap differ from the ground state's. Without spin–orbit coupling, and on a rough k-mesh, the gap is about 1.2 eV.", "With so heavy an element, second variation can be a third off a self-consistent result.", "With 4d and 5d ions we have set three insulators against measurements, whose sizes are uncertain by a factor of two or three. For SrRu₂O₆ and NaOsO₃ r²SCAN gave the measured easy axis, but a smaller size, by up to about five times, or fifteen with canting left out. For (NH₄)₂ReF₆, with rubidium standing in for its ammonium, it gave about twice the size that a powder's susceptibility suggests, and the other sign.", "The anisotropy is for 0 K, and includes the dipolar energy. We haven't tested the orbital moments against measurements.", "The remaining notes are on the crystal's structure and ground state.", "The gap in r²SCAN+U may be too narrow, but a U on Mo or W can also open a gap in a crystal that is really a metal.", "r²SCAN+U can choose the wrong magnetic order, or give one to a crystal that really has none."], "caution": "Some of these results are doubtful; see the notes after them.", "structure": {"cell": {"a": 5.215, "c": 8.903}, "sites": [["Sc", "2c", "1/3", "2/3", 0.25], ["W", "2d", "2/3", "1/3", 0.25], ["Mo", "2b", 0, 0, 0], ["O", "12i", 0.0261, 0.3575, 0.6319]], "relaxed_in": "r²SCAN+U (U = 3 eV on W and 2.7 eV on Mo)", "starting_structure": "a calculated one from the Alexandria database"}, "values": {"anisotropy_constant_MJ_per_m3": -0.31, "anisotropy_energy_meV_per_magnetic_atom": -0.2, "easy_plane_at_right_angles_to": "c", "direction_is_clear_of_the_known_error": false, "orbital_moments_μB": {"spins along c": {"Mo": -0.083}, "spins along [1 −1 0]": {"Mo": -0.075}}}, "ground_state": {"method": "r²SCAN+U", "program": "dft", "energy_above_hull_meV_per_atom": null, "magnetic_order": "antiferromagnetic"}, "notes_on_the_results": {"notes": ["The spins come out lying in the plane at right angles to c. Along c they cost 0.201 meV per magnetic atom more, so K = −0.307 MJ/m³, to within about 0.003 from the k-points and their smearing. In our tests on insulators semilocal functionals have missed by as much as this K, so which direction is easiest is in some doubt.", "In meV per magnetic atom, the energy along [1 −1 0] less that along c is made of −0.176 from spin–orbit coupling in second variation and −0.025 from the dipolar fields between the atoms (without a sample's shape). Half the change in each element's spin–orbit energy is Sc +0.001, W −0.080, Mo −0.101, O −0.009. That splits what two elements cause together equally between them, and would add up to the first part if second order were exact.", "Orbital moments are means over a site's atoms, projected on orthogonalised (Löwdin) atomic orbitals, in second variation, and positive where parallel to the atom's spin.", "The dipolar part is summed over the spin density of the run without spin–orbit coupling. It leaves out each atom's field on itself, taking an atom to be all the points that lie nearest to it. With touching spheres as the atoms, it would be −0.022 meV per magnetic atom, in place of −0.025.", "In its projected form, r²SCAN sees the spin density only along the direction that is being tested, so a tilt of the spins away from that direction has no exchange field. Symmetry lets the spins cant when they lie along some of these directions. The projected form leaves out the energy of that canting, which can exceed the whole anisotropy, and reverse its sign. Second variation in the multicollinear form, which includes canting but can also give an ion a false anisotropy, above all one of spin ½, would make the whole energy along [1 −1 0] less that along c −0.43 meV per magnetic atom, in place of −0.20.", "The finest k-mesh has 384 points, with a smearing of 0.05 eV. The directions are compared by their free energies at that smearing. The PAW data and the cutoff, of 594 eV, are the defaults of the DFT code.", "The remaining notes are on the crystal's structure and ground state.", "The energy above the hull isn't given."]}, "run_times": {"this_property": ["r²SCAN single point (18 atoms, 48 k-points, spin-polarised): 13 s on 4 vCPUs (Intel Xeon).", "NumPy and SciPy, dipolar sum over the spin density: 13 s on 4 vCPUs (Intel Xeon).", "r²SCAN single point with force-theorem magnetic anisotropy, continued from the converged state, 2 runs (18 atoms, 48 k-points, 384-point k-mesh for the non-self-consistent bands, spin-polarised): 1.7 to 2.3 min each on 4 vCPUs (Intel Xeon).", "Together these used 18 vCPU-minutes."]}}